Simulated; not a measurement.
{"material": "amorphous SiO₂/largely crystalline HfO₂ with an oxide layer of 75% Sn and 25% La", "family": "dipole layers between amorphous silica and largely crystalline hafnia", "design": {"dopant": "Sn", "codopant": "La", "share": 25}, "added_cations_1e14_per_cm2": {"La": 1.81, "Sn": 5.44}, "method": "Learned potentials made this structure. NEP89 quenched the two films, and PET-MAD relaxed them, and then, with every mass set to 25 u, melted the middle of the stack at 5000 K, held it at 3200 K for 4.5 ps, cooled it to 1400 K in 9 ps and then to 100 K, and relaxed it. r²SCAN at 500 eV (PAW, Γ point, dipole correction) then relaxed it for up to 12 steps, towards 0.12 eV/Å. Atoms tagged 0 stayed where the potentials put them, and those tagged 2 moved as one body. The undoped stacks' and crystalline oxides' values were calculated beforehand in the DFT code, with the same PAW files. A threshold shift is the vacuum step of a blank, which is the same stack with a layer of HfO₂, less this stack's.", "check_against_measurements": "This method missed its check: for six elements, differences between mean shifts were 0.32 V off, where 0.25 was allowed and predicting no change gives 0.44. That supports a large change's direction, and not its size. The other quantities are unchecked. No measured shift was compared for Sn.", "limits": "There is no silicon channel, gate metal or fixed charge, and the layer was put at the interface by hand. The potentials have no explicit long-range electrostatics. PET-MAD's energies favour large dipoles more than r²SCAN's do, so it probably exaggerates differences between layers. The slab's free faces can set its gap. The melt's height is fixed by an assumed volume for each oxide, which the added thickness mostly repeats.", "note": "This is one small glass. Its step scatters from glass to glass by 0.6 to 1.2 V, depending on the layer, so only the mean of many is a prediction. A state's shares are as the DFT code divides it among the atoms, and another division would give other shares.", "zero_of_the_shifts": "The blank only adds HfO₂ to HfO₂, which should shift nothing, yet its vacuum step lies 0.26 ± 0.05 V from that of the stack with no layer, for an unknown cause. So the zero of these shifts is unsure by about that much, and those from the blank were mostly more negative than the measured ones. This layer's mean shift is negative from the blank and positive from the stack with no layer, so the calculation doesn't show which way it moves a threshold.", "threshold_shift_of_all_cells_V": {"mean": -0.218, "standard_error": 0.074, "cells": 124, "mean_from_the_stack_with_no_layer": 0.048}, "r2SCAN": {"vacuum_step_hafnia_less_silica_eV": -1.9, "slab_gap_eV": 3.453, "highest_filled_state_shares": {"O": 0.95, "Si": 0.0, "Hf": 0.01, "Sn": 0.02, "La": 0.02}, "lowest_empty_state_shares": {"O": 0.6, "Si": 0.02, "Hf": 0.05, "Sn": 0.32, "La": 0.01}, "threshold_shift_V": 0.884, "largest_force_left_eV_per_angstrom": 0.11, "dopants": {"La": {"effective_coordination_number": 5.18, "oxygen_bond_angstrom": 2.451, "share_of_its_oxygens_on_Si": 0.42, "share_of_its_oxygens_on_Hf": 0.42}, "Sn": {"effective_coordination_number": 4.85, "oxygen_bond_angstrom": 2.015, "share_of_its_oxygens_on_Si": 0.29, "share_of_its_oxygens_on_Hf": 0.58}}, "Si_O_Si_bridges": 42, "oxygens_on_one_Si": 13, "O_O_bonds": 0}, "structure_from_the_learned_potentials": {"cell_angstrom": [10.5, 10.5, 30.0], "elements": "O Si O O O Si Si Si Si O O Si O O O O Si O O O O O O Si O Si O O O O O Si O O O O Si O O Si O O Si O Si Si O O O Si Si Si Si O Si Si O Si O O O Si Si O O O O O O O O O O Hf O O O Hf Hf Hf O O O Hf O O O O Hf Hf Hf Hf O Hf Hf O O O O O Hf Hf O O O Hf Hf Hf O O O O O O O Hf O O O O O O O Hf O O Hf Hf Hf O O Hf O O O O Hf O O O O O O Hf Sn La Sn O La Sn O O Sn O Sn O O O O O O Sn O O O O O", "tags": "10011101111111000001100011010111011110101011100001010001110100000111000122221112212121111111212211222121222122221112111221121212211122112211221211111111111111111111111", "positions_angstrom": [[3.279, 1.2, 12.498], [4.524, 10.298, 6.122], [1.972, 4.996, 6.668], [3.374, 0.145, 10.021], [1.581, 4.806, 10.795], [4.695, 0.788, 13.162], [3.104, 3.962, 7.238], [8.89, 5.832, 11.74], [5.784, 8.807, 11.51], [1.064, 8.618, 10.387], [9.934, 4.624, 12.089], [0.866, 9.647, 11.639], [2.996, 2.692, 10.422], [7.264, 2.82, 10.655], [4.598, 0.019, 7.76], [3.506, 0.895, 5.458], [0.924, 6.164, 7.133], [7.426, 4.479, 6.515], [9.435, 8.549, 8.832], [8.369, 6.406, 13.195], [7.373, 9.009, 11.588], [1.912, 10.171, 7.063], [0.801, 6.593, 8.702], [9.848, 1.529, 6.466], [1.778, 9.266, 12.907], [1.033, 4.896, 12.338], [3.828, 8.836, 5.898], [8.046, 0.949, 12.408], [4.62, 3.964, 6.571], [8.901, 5.005, 15.747], [4.069, 5.151, 11.195], [10.498, 7.628, 9.665], [3.237, 8.404, 8.416], [5.689, 1.944, 12.592], [5.537, 4.932, 13.299], [3.733, 6.626, 13.656], [2.692, 1.228, 10.997], [7.57, 10.186, 7.715], [7.88, 3.317, 13.268], [2.565, 8.672, 6.942], [9.828, 9.542, 12.099], [9.697, 3.078, 6.872], [7.226, 2.322, 12.216], [5.481, 7.277, 11.887], [4.693, 5.988, 12.431], [2.15, 1.126, 6.341], [9.974, 0.565, 7.779], [9.91, 5.659, 6.749], [6.497, 2.114, 7.102], [3.011, 4.308, 10.274], [7.138, 0.727, 6.531], [8.474, 10.184, 11.547], [8.919, 4.444, 7.221], [8.658, 4.427, 8.839], [4.135, 9.626, 9.044], [7.353, 4.196, 9.794], [5.319, 9.039, 9.974], [2.928, 5.733, 17.461], [6.092, 4.233, 8.717], [1.168, 0.682, 11.147], [2.488, 2.455, 7.237], [8.942, 10.105, 8.597], [6.124, 3.7, 7.174], [1.508, 7.546, 6.459], [8.492, 1.073, 5.686], [7.535, 5.335, 10.944], [8.677, 0.234, 10.041], [9.605, 6.889, 10.771], [3.309, 4.565, 8.703], [6.03, 0.002, 5.586], [0.724, 1.404, 5.609], [3.188, 4.445, 18.586], [3.57, 2.708, 22.724], [5.32, 3.825, 23.005], [0.073, 5.235, 22.523], [5.313, 5.196, 24.474], [1.862, 7.035, 17.277], [5.268, 7.963, 19.038], [6.9, 5.276, 20.352], [7.072, 1.242, 24.114], [7.07, 10.485, 22.532], [8.982, 3.956, 20.833], [1.818, 10.445, 24.486], [6.976, 10.472, 20.458], [7.067, 7.959, 22.715], [1.737, 4.724, 16.651], [1.81, 9.606, 20.852], [2.935, 1.461, 19.106], [1.891, 2.906, 18.257], [1.834, 8.022, 19.24], [0.072, 5.874, 16.913], [3.757, 0.218, 20.387], [3.558, 5.236, 22.523], [0.074, 5.343, 20.418], [8.823, 3.823, 23.008], [8.816, 5.198, 24.475], [1.07, 0.009, 16.354], [7.055, 8.977, 19.091], [8.825, 10.446, 24.484], [5.32, 10.446, 24.488], [5.317, 9.076, 23.015], [3.618, 5.335, 20.461], [3.567, 10.484, 22.531], [3.583, 6.711, 18.789], [0.072, 2.708, 22.726], [3.563, 6.487, 24.108], [1.82, 3.826, 23.011], [10.48, 0.128, 20.422], [0.071, 10.486, 22.527], [0.066, 7.96, 22.718], [5.324, 2.388, 24.534], [1.812, 7.639, 24.538], [6.305, 6.195, 18.498], [5.16, 8.484, 17.03], [1.765, 4.112, 20.827], [3.571, 1.239, 24.114], [8.568, 1.155, 20.088], [8.817, 9.098, 17.124], [8.892, 9.746, 14.74], [1.822, 2.388, 24.542], [5.318, 7.636, 24.536], [8.585, 6.491, 20.304], [8.968, 1.876, 17.145], [7.065, 6.489, 24.104], [8.628, 6.773, 17.347], [7.062, 5.234, 22.519], [8.639, 7.937, 15.412], [8.818, 9.076, 23.011], [0.072, 1.237, 24.115], [6.747, 6.949, 15.202], [10.476, 4.251, 18.515], [8.919, 8.086, 19.005], [7.074, 2.709, 22.721], [8.813, 7.638, 24.535], [3.115, 8.504, 15.27], [3.525, 9.28, 18.934], [1.816, 9.076, 23.012], [3.565, 7.959, 22.724], [5.246, 4.079, 20.876], [5.246, 9.238, 20.89], [1.816, 5.196, 24.485], [8.821, 2.389, 24.541], [8.913, 9.281, 20.88], [0.066, 6.49, 24.108], [4.772, 7.358, 15.454], [3.623, 3.55, 14.811], [7.298, 5.158, 17.113], [5.112, 9.796, 12.624], [3.282, 0.027, 16.608], [9.088, 2.747, 18.984], [0.114, 6.76, 18.87], [4.076, 5.686, 16.307], [1.787, 7.69, 14.06], [1.845, 6.68, 20.689], [7.365, 4.936, 14.197], [0.152, 9.276, 18.961], [0.085, 7.284, 15.312], [5.496, 1.147, 20.053], [5.305, 6.604, 20.662], [1.902, 4.014, 13.373], [7.498, 3.959, 18.711], [9.658, 0.239, 16.326], [6.278, 4.192, 15.746], [2.709, 2.324, 16.566], [4.469, 1.013, 14.737], [0.398, 1.786, 19.32], [1.068, 6.466, 12.768]]}, "structure_after_r2SCAN": {"cell_angstrom": [10.5, 10.5, 30.0], "elements": "O Si O O O Si Si Si Si O O Si O O O O Si O O O O O O Si O Si O O O O O Si O O O O Si O O Si O O Si O Si Si O O O Si Si Si Si O Si Si O Si O O O Si Si O O O O O O O O O O Hf O O O Hf Hf Hf O O O Hf O O O O Hf Hf Hf Hf O Hf Hf O O O O O Hf Hf O O O Hf Hf Hf O O O O O O O Hf O O O O O O O Hf O O Hf Hf Hf O O Hf O O O O Hf O O O O O O Hf Sn La Sn O La Sn O O Sn O Sn O O O O O O Sn O O O O O", "tags": "10011101111111000001100011010111011110101011100001010001110100000111000122221112212121111111212211222121222122221112111221121212211122112211221211111111111111111111111", "positions_angstrom": [[3.222, 1.166, 12.513], [4.524, 10.298, 6.122], [1.972, 4.996, 6.668], [3.373, 0.124, 10.039], [1.428, 4.687, 10.685], [4.661, 0.727, 13.127], [3.104, 3.962, 7.238], [8.809, 5.833, 11.708], [5.762, 8.759, 11.473], [1.043, 8.582, 10.4], [9.81, 4.598, 12.053], [0.829, 9.628, 11.626], [2.974, 2.661, 10.421], [7.242, 2.774, 10.602], [4.598, 0.019, 7.76], [3.506, 0.895, 5.458], [0.924, 6.164, 7.133], [7.426, 4.479, 6.515], [9.435, 8.549, 8.832], [8.263, 6.377, 13.172], [7.357, 8.91, 11.565], [1.912, 10.171, 7.063], [0.801, 6.593, 8.702], [9.848, 1.529, 6.466], [1.716, 9.221, 12.905], [0.917, 4.823, 12.234], [3.828, 8.836, 5.898], [7.935, 0.859, 12.38], [4.62, 3.964, 6.571], [8.713, 4.809, 15.612], [3.896, 5.176, 11.146], [10.476, 7.611, 9.659], [3.237, 8.404, 8.416], [5.616, 1.901, 12.528], [5.432, 4.852, 13.144], [3.616, 6.552, 13.583], [2.661, 1.201, 10.993], [7.57, 10.186, 7.715], [7.827, 3.229, 13.195], [2.565, 8.672, 6.942], [9.797, 9.516, 12.096], [9.697, 3.078, 6.872], [7.16, 2.245, 12.146], [5.394, 7.245, 11.847], [4.581, 5.961, 12.36], [2.15, 1.126, 6.341], [9.974, 0.565, 7.779], [9.91, 5.659, 6.749], [6.497, 2.114, 7.102], [2.91, 4.27, 10.233], [7.138, 0.727, 6.531], [8.43, 10.114, 11.532], [8.919, 4.444, 7.221], [8.658, 4.427, 8.839], [4.135, 9.626, 9.044], [7.345, 4.171, 9.775], [5.338, 9.035, 9.94], [2.68, 5.535, 17.305], [6.092, 4.233, 8.717], [1.138, 0.655, 11.13], [2.488, 2.455, 7.237], [8.942, 10.105, 8.597], [6.124, 3.7, 7.174], [1.508, 7.546, 6.459], [8.492, 1.073, 5.686], [7.461, 5.317, 10.923], [8.66, 0.206, 10.048], [9.546, 6.876, 10.744], [3.309, 4.565, 8.703], [6.03, 0.002, 5.586], [0.724, 1.404, 5.609], [2.916, 4.252, 18.429], [3.298, 2.515, 22.548], [5.048, 3.632, 22.829], [-0.199, 5.042, 22.347], [5.041, 5.003, 24.298], [1.617, 6.832, 17.129], [5.019, 7.776, 18.882], [6.653, 5.079, 20.175], [6.801, 1.049, 23.939], [6.798, 10.292, 22.357], [8.714, 3.756, 20.663], [1.547, 10.253, 24.311], [6.714, 10.274, 20.28], [6.795, 7.766, 22.54], [1.506, 4.533, 16.482], [1.553, 9.406, 20.682], [2.676, 1.267, 18.93], [1.628, 2.709, 18.085], [1.578, 7.826, 19.064], [-0.167, 5.668, 16.755], [3.49, 0.016, 20.212], [3.286, 5.043, 22.348], [-0.182, 5.153, 20.244], [8.551, 3.631, 22.832], [8.544, 5.006, 24.299], [0.86, -0.193, 16.216], [6.806, 8.78, 18.93], [8.553, 10.253, 24.309], [5.048, 10.254, 24.312], [5.045, 8.884, 22.839], [3.372, 5.142, 20.289], [3.295, 10.291, 22.355], [3.345, 6.516, 18.629], [-0.2, 2.516, 22.55], [3.291, 6.294, 23.933], [1.548, 3.633, 22.836], [10.221, -0.074, 20.251], [-0.2, 10.293, 22.351], [-0.206, 7.767, 22.543], [5.052, 2.196, 24.358], [1.54, 7.446, 24.362], [6.044, 5.993, 18.341], [4.986, 8.322, 16.902], [1.502, 3.92, 20.664], [3.299, 1.046, 23.939], [8.3, 0.949, 19.874], [8.596, 8.922, 16.964], [8.634, 9.576, 14.592], [1.551, 2.196, 24.366], [5.046, 7.443, 24.361], [8.331, 6.29, 20.127], [8.821, 1.703, 16.975], [6.793, 6.296, 23.928], [8.389, 6.592, 17.179], [6.791, 5.042, 22.343], [8.421, 7.758, 15.217], [8.546, 8.884, 22.835], [-0.2, 1.045, 23.939], [6.534, 6.774, 15.097], [10.233, 4.062, 18.352], [8.668, 7.908, 18.821], [6.802, 2.517, 22.545], [8.541, 7.446, 24.36], [2.915, 8.346, 15.247], [3.272, 9.092, 18.757], [1.544, 8.884, 22.836], [3.294, 7.767, 22.549], [4.984, 3.884, 20.697], [4.978, 9.044, 20.721], [1.545, 5.004, 24.309], [8.549, 2.196, 24.366], [8.651, 9.098, 20.71], [-0.206, 6.298, 23.932], [4.568, 7.188, 15.358], [3.457, 3.378, 14.68], [7.07, 5.001, 16.954], [5.088, 9.748, 12.586], [3.112, -0.096, 16.477], [8.842, 2.557, 18.814], [-0.139, 6.577, 18.709], [3.856, 5.507, 16.172], [1.589, 7.611, 14.004], [1.597, 6.489, 20.518], [7.215, 4.822, 14.071], [-0.1, 9.087, 18.8], [-0.121, 7.128, 15.175], [5.231, 0.93, 19.852], [5.062, 6.412, 20.511], [1.774, 3.922, 13.249], [7.266, 3.772, 18.528], [9.454, 0.045, 16.161], [6.089, 4.028, 15.578], [2.466, 2.151, 16.399], [4.45, 0.908, 14.708], [0.144, 1.613, 19.204], [1.012, 6.397, 12.642]]}, "run_times": ["melt and quench of 2 cells with the learned potential PET-MAD, 64 runs (167 atoms): 2,199 to 6,487 s each on 4 vCPUs (AMD EPYC, Intel Xeon).", "r²SCAN relaxation, 127 runs (167 atoms): 126 to 1,233 s each on 16 vCPUs (AMD EPYC, Intel Xeon).", "HSE06 single point, 4 runs (167 atoms): 661 to 1,401 s each on 16 vCPUs (AMD EPYC, Intel Xeon)."]}